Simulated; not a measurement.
{"material": "amorphous Sb₂₃Ge₉In₅Se₆₃", "family": "infrared chalcogenide glasses", "design": {"base": "Se", "second": "In", "second_percent": 5, "third": "Sb", "third_percent": 23, "fourth": "Ge", "fourth_percent": 9}, "nominal_atomic_percent": {"Ge": 9.0, "In": 5.0, "Sb": 23.0, "Se": 63.0}, "method": "One cell of this glass, which learned potentials quenched from the melt and DFT then relaxed. One cell's values scatter about the glass's. The melts were cooled under a load, which was chosen to bring six trial glasses near their measured densities. So fast a quench leaves more disorder than a real glass has, and the composition may really crystallise or unmix. VASP then calculated the cells in r²SCAN+rVV10 at one k-point, without spin. A cell counts as relaxed if no force is over 0.15 eV/Å. A learned potential proposes how the ions follow a strain or a field, and directions in which it slides are pinned. That can leave one cell's modulus a fifth too high. The moduli are Voigt's averages, an upper bound. Neighbours are counted within 0.4 Å of the sum of their covalent radii but not across four-membered rings, and their means are over the atoms. The mean bond length averages each kind of bond's median. The formation energy is from the elements' crystals and molecules, whose runs had their own cutoff and k-meshes, with no correction. The electrons' responses are plain r²SCAN's. The spectrum is of independent electrons on a finer mesh, with the empty bands raised by HSE06's shift. Tauc's line is fitted where α is 100,000 to 400,000 per cm. The index is at 1550 nm, from that spectrum alone. The index leaves out the defects' absorption, below the Tauc gap or under 0.25 eV in r²SCAN. A nearly gapless cell's index can be a fifth from the others'.", "check_against_measurements": {"summary": "Against measurements on chalcogenide films and glasses, this method's mean error, and its root-mean-square error in a change, were: density 3% low and 4% (32 cases, and 1 with no value); Young's modulus 14% low and 20% (32 cases); index 7% high and 11% (18 cases); dielectric constant κ 4% high and 24% (8 cases, and 2 with no value); Tauc gap 22% low and 29% (27 cases). Over amorphous materials of all sorts, they were 1% high and 2% for 50 bond lengths, and 1% high and 13% for 53 coordination numbers. Between like materials the Tauc gap did no better than predicting no change. There were too few cases to judge dielectric constant κ. No formation energy or thermal conductivity was compared.", "properties": {"density": {"bar": "met", "least_change_taken_as_resolved": "10%"}, "Young's modulus": {"bar": "missed, with an error in a change of 20%, against a bar of 13% and 44% for predicting no change", "least_change_taken_as_resolved": "22%"}, "refractive index": {"bar": "missed, with an error in a change of 11%, against a bar of 3.5% and 22% for predicting no change", "least_change_taken_as_resolved": "13%"}, "mean bond length": {"bar": "missed, with an error in a change of 2.7% among films, against a bar of 2% and 22% for predicting no change", "least_change_taken_as_resolved": "4%"}, "mean coordination number": {"bar": "missed, with an error in a change of 13% (15% among films), against a bar of 10% and 69% for predicting no change", "least_change_taken_as_resolved": "17%"}}, "failed": {"Tauc gap, between like materials": "an error in a change of 29%, against a bar of 9% and 24% for predicting no change"}}, "atoms_in_the_cell": {"Ge": 9, "In": 5, "Sb": 23, "Se": 63}, "density_g_per_cm3": 4.934, "youngs_modulus_gpa": 15.792, "mean_coordination": 2.78, "mean_bond_length_angstrom": 2.587, "formation_energy_ev_per_atom": -0.252, "bulk_modulus_gpa": 16.675, "shear_modulus_gpa": 5.883, "failures": [], "structure_from_the_learned_potential": {"cubic_cell_side_angstrom": 14.367, "positions_angstrom": {"Ge": [[7.773, 11.099, 1.19], [13.853, 7.483, 12.64], [8.16, 9.893, 4.614], [8.792, 3.789, 14.231], [3.398, 4.806, 3.692], [3.814, 13.738, 6.359], [0.779, 9.123, 9.276], [4.201, 7.062, 8.721], [1.845, 0.915, 12.025]], "In": [[7.87, 2.852, 10.571], [4.832, 8.667, 0.76], [14.253, 4.589, 3.515], [6.209, 6.099, 11.342], [6.826, 0.475, 2.014]], "Sb": [[3.331, 8.395, 12.011], [11.726, 12.472, 3.142], [7.717, 9.922, 11.965], [9.936, 2.588, 3.232], [0.759, 0.96, 7.83], [5.176, 0.966, 13.1], [10.298, 7.292, 11.126], [11.513, 7.966, 5.33], [6.645, 3.936, 3.346], [3.181, 12.607, 9.789], [12.584, 11.491, 13.949], [1.609, 6.715, 0.957], [11.961, 5.436, 0.58], [14.243, 0.327, 0.78], [5.916, 10.583, 7.027], [11.878, 4.976, 7.137], [1.438, 4.546, 7.109], [6.234, 4.37, 7.176], [7.856, 13.666, 9.101], [11.391, 2.033, 9.054], [9.993, 14.281, 6.272], [0.997, 10.909, 2.798], [13.918, 11.619, 6.342]], "Se": [[6.114, 13.142, 6.335], [14.232, 13.177, 3.624], [11.794, 13.896, 0.37], [13.188, 10.014, 8.349], [6.807, 3.677, 12.885], [6.168, 1.147, 9.706], [6.048, 12.654, 0.837], [8.686, 11.839, 3.28], [1.891, 6.138, 4.892], [11.639, 5.362, 4.576], [2.018, 3.879, 2.003], [14.09, 5.215, 13.33], [4.528, 3.122, 4.924], [3.482, 2.596, 11.887], [11.86, 14.03, 8.24], [13.783, 6.979, 2.345], [12.259, 10.236, 1.835], [4.754, 1.78, 1.192], [5.85, 9.596, 4.544], [10.644, 4.208, 12.843], [0.008, 2.934, 5.664], [14.352, 7.129, 10.377], [9.379, 2.254, 7.423], [5.424, 6.779, 6.727], [13.996, 6.416, 7.309], [8.523, 10.431, 6.895], [0.516, 9.626, 5.05], [11.673, 8.204, 13.211], [2.961, 8.505, 2.529], [8.022, 4.908, 5.359], [5.477, 8.493, 10.151], [10.02, 1.443, 11.38], [6.472, 11.725, 9.989], [0.944, 8.925, 13.796], [9.296, 11.195, 13.725], [0.9, 13.928, 10.192], [14.19, 1.7, 12.867], [7.83, 1.068, 4.328], [8.77, 5.281, 1.636], [3.129, 14.124, 4.115], [9.643, 9.659, 10.255], [9.426, 8.071, 3.8], [2.707, 11.835, 7.311], [7.946, 5.145, 9.371], [1.753, 10.638, 10.864], [5.214, 6.061, 2.88], [11.418, 11.343, 5.587], [9.108, 1.543, 0.819], [9.16, 13.636, 11.39], [12.528, 3.131, 1.833], [3.4, 11.912, 3.378], [7.298, 8.81, 1.414], [2.4, 8.292, 7.712], [3.164, 13.593, 13.041], [11.624, 0.967, 4.504], [8.271, 7.248, 12.762], [4.518, 6.513, 13.559], [0.377, 2.999, 9.276], [10.374, 7.077, 7.519], [3.396, 1.225, 7.786], [3.963, 5.132, 9.997], [4.405, 10.383, 13.243], [0.679, 12.356, 14.235]]}}, "structure_relaxed_by_dft": {"cubic_cell_side_angstrom": 14.471, "positions_angstrom": {"Ge": [[7.842, 11.358, 1.161], [14.062, 7.48, 12.804], [8.212, 10.135, 4.607], [8.894, 3.8, 14.229], [3.207, 4.733, 3.947], [3.727, 13.85, 6.518], [0.907, 9.159, 9.471], [4.345, 7.225, 8.863], [1.722, 0.785, 12.152]], "In": [[8.101, 2.958, 10.551], [5.057, 8.644, 0.683], [14.173, 4.615, 3.785], [6.441, 6.254, 11.453], [6.886, 0.684, 1.638]], "Sb": [[3.401, 8.384, 12.152], [11.812, 12.331, 3.134], [7.89, 10.208, 12.08], [10.282, 2.827, 3.014], [0.69, 0.818, 7.954], [5.093, 1.06, 12.931], [10.453, 7.498, 11.164], [11.69, 8.373, 5.231], [6.588, 3.722, 3.728], [3.138, 12.723, 9.917], [12.807, 11.442, 14.105], [1.622, 6.298, 0.913], [11.97, 5.519, 0.551], [14.347, 0.184, 0.961], [5.904, 10.684, 7.045], [11.481, 5.223, 7.106], [1.099, 4.472, 7.422], [6.372, 4.587, 7.488], [7.952, 13.838, 9.044], [11.513, 2.129, 8.611], [10.065, 14.403, 6.054], [1.115, 10.928, 2.97], [14.049, 11.536, 6.512]], "Se": [[6.019, 13.258, 6.442], [14.316, 13.05, 3.74], [11.885, 13.758, 0.582], [13.385, 10.016, 8.598], [6.95, 3.765, 12.809], [6.364, 1.367, 9.548], [6.069, 12.837, 0.741], [8.656, 12.151, 3.279], [1.706, 6.065, 5.145], [11.592, 5.228, 4.496], [1.823, 3.691, 2.307], [14.141, 5.164, 13.452], [4.443, 3.18, 5.232], [3.237, 2.52, 11.706], [11.866, 14.116, 8.008], [14.023, 6.9, 2.322], [12.456, 10.113, 1.829], [4.774, 1.971, 0.881], [5.9, 9.763, 4.543], [10.757, 4.358, 12.887], [14.26, 2.82, 5.909], [0.221, 7.134, 10.578], [9.405, 2.252, 7.01], [5.587, 6.97, 6.879], [13.761, 6.351, 7.484], [8.494, 10.65, 6.913], [0.643, 9.599, 5.219], [11.879, 8.247, 13.299], [3.289, 7.981, 2.593], [7.976, 5.066, 5.421], [5.558, 8.664, 10.326], [10.352, 1.625, 11.112], [6.611, 11.978, 10.166], [1.132, 8.764, 14.044], [9.441, 11.482, 13.856], [0.782, 13.866, 10.35], [14.195, 1.502, 13.134], [7.507, 1.298, 4.116], [8.883, 5.151, 1.655], [3.024, 14.342, 4.308], [9.812, 9.892, 10.38], [9.573, 8.407, 3.73], [2.618, 11.92, 7.444], [8.233, 5.311, 9.367], [1.887, 10.651, 11.057], [4.854, 6.159, 2.949], [11.557, 11.029, 5.674], [9.259, 1.546, 0.574], [9.373, 13.959, 11.265], [12.605, 3.152, 1.724], [3.415, 12.185, 3.472], [7.477, 9.03, 1.413], [2.424, 8.254, 7.865], [3.197, 13.681, 13.138], [11.723, 0.827, 4.244], [8.471, 7.435, 12.832], [4.733, 6.5, 13.648], [0.122, 2.777, 9.494], [10.358, 7.541, 7.337], [3.319, 1.166, 8.039], [4.277, 5.2, 10.041], [4.323, 10.411, 13.459], [0.764, 12.36, 0.082]]}}, "run_times": ["melt and quench on a learned NEP in LAMMPS, and an anneal on PET-MAD-S 1.6, 6 runs (100 atoms): 1,105 to 1,204 s each on 4 vCPUs (AMD EPYC).", "r²SCAN+rVV10 relaxation in VASP, 6 runs (100 atoms): 824 to 1,735 s each on 16 vCPUs (AMD EPYC).", "r²SCAN response to a field in VASP, with no result: 100 s on 16 vCPUs (Intel Xeon).", "r²SCAN+rVV10 elastic constants in VASP, 6 runs (100 atoms): 727 to 1,168 s each on 16 vCPUs (AMD EPYC, Intel Xeon).", "HSE06 levels in VASP, 4 runs (100 atoms): 175 to 260 s each on 16 vCPUs (AMD EPYC).", "r²SCAN optical spectrum in VASP, 4 runs (100 atoms): 334 to 830 s each on 16 vCPUs (AMD EPYC, Intel Xeon).", "r²SCAN response to a field in VASP, 3 runs (100 atoms): 2,503 to 3,694 s each on 16 vCPUs (AMD EPYC, Intel Xeon).", "r²SCAN+rVV10 force constants in VASP, 3 runs (100 atoms): 423 to 725 s each on 16 vCPUs (AMD EPYC, Intel Xeon)."]}